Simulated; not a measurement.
{"formula": "Cu2MgSiTe4", "space_group": "I-42m", "property": "doping limits", "method": {"name": "r²SCAN+rVV10 supercells of the charged native defects, at one k-point, corrected for their size, and set against HSE06's band edges", "program": "VASP 6.6.1, with our DFT code for the band edges and the permittivity, and pydefect 0.10.1 for the correction", "known_error": "Where two crystals' limits differed by 0.75 eV or more, the one with the lower value had reached the higher measured carrier density in 26 of 26 p-type pairs, mostly against three oxides, and 36 of 47 n-type ones, and in wide gaps the limits can be too hopeful by 0.7 eV or more."}, "notes": ["A limit is the Fermi level at which the first of these native defects costs nothing, and says nothing of whether a dopant dissolves or is shallow.", "The remaining notes are on the crystal's structure and ground state.", "r²SCAN+rVV10 puts Cu's and Ag's filled d levels too high, so such a compound's gap is typically 0.6 to 1.1 eV too narrow, and can close.", "With spin–orbit coupling a gap in r²SCAN+rVV10 is usually too narrow, so it needn't be nearer the real one than the gap without."], "caution": "Some of these results are doubtful; see the notes after them.", "structure": {"cell": {"a": 6.11, "c": 11.741}, "sites": [["Cu", "4d", 0, 0.5, 0.25], ["Mg", "2a", 0, 0, 0], ["Si", "2b", 0, 0, 0.5], ["Te", "8i", 0.232, 0.232, 0.3667]], "relaxed_in": "r²SCAN+rVV10", "starting_structure": "a calculated one, made by putting other elements into a structure from the Materials Project or the Crystallography Open Database and relaxing it with the learned potential PET-OMat"}, "values": {"host_band_gap_eV": 1.56, "p_type_limit_above_valence_band_eV": -0.07, "n_type_limit_below_conduction_band_eV": 0.97, "growth_for_these_limits": "the only one that competing phases leave"}, "ground_state": {"method": "r²SCAN+rVV10", "program": "our DFT code", "energy_above_hull_meV_per_atom": 25, "magnetic_order": "none"}, "notes_on_the_results": {"notes": ["The limits are from vacancies of Cu, Mg, Si and Te; the vacancy of a whole SiTe₄ ion; interstitial Cu, Mg, Si and Te; the antisites Te on Cu, Te on Mg, Te on Si, Cu on Te, Mg on Te, Mg on Cu, Si on Cu, Si on Mg, Cu on Mg, Cu on Si, Mg on Si and Si on Te. Net charges are in brackets, with any spin. With its electrons paired, each is taken at its usual charges, or, if it has none, at growing charges of both signs, up to one that is too great for it, and beyond 4 only as far as its ions' full charges lead. Unpaired electrons are tried where one of those states has a level for them. A listed state needn't be the defect's stable one anywhere in the gap, and at a high charge may include carriers that the host traps beside it. No molecular ion was calculated as an interstitial. The supercell has 48 atoms, and its images lie 11.3 Å apart. There, at one mean-value k-point, away from Γ, VASP relaxed 71 defect structures with PBEsol, and then, with r²SCAN+rVV10, each defect's best at each charge that it held. A relaxation stops, often at its first step in the second functional, once it is predicted to gain under 4 meV more in the first or 8 meV in the second, and that gain is counted. One that runs out of steps may have up to 50 meV left. The size correction (after Kumagai and Oba) uses a static permittivity of 10.5 to 11.1 by axis.", "Aligned by the mean electrostatic potential, HSE06's valence-band top lies 0.45 eV below r²SCAN+rVV10's, and its conduction-band bottom 0.09 eV above r²SCAN+rVV10's, whose gap is 1.02 eV with the supercell's settings. These values leave out spin–orbit coupling, which narrows the ground state's gap by 0.15 eV. The chemical potentials are bounded by the crystal's competing phases, calculated in our DFT code with r²SCAN+rVV10 at 0 K. Any lower form of its own formula is ignored. These energies put the crystal 25 meV per atom above its competing phases of other formulas, which is within the functional's error, so it is taken as level with them, which narrows the chemical potentials' range or fixes them.", "p-type limit: −0.07 eV, counted from the valence-band top into the gap, and so inside the band. Only with the Fermi level there would Mg on Cu (+) cost nothing. By HSE06's edges that is too near the edge to tell whether p-type doping is hindered. This is with chemical potentials, counted from the elements at 0 K, of −0.10 eV for Cu, −1.91 eV for Mg, −0.02 eV for Si and −0.15 eV for Te, in equilibrium with solid Cu₄Si from our own calculations, solid MgTe from the Materials Project, solid Si₂Te₃ from our own calculations and solid Cu₃SiTe₄ from Alexandria. The limit depends on how stable solid Cu₄Si, solid Si₂Te₃ and solid Cu₃SiTe₄ really are, for which only a predicted structure was used.", "In that growth, with the Fermi level at the valence-band top, the formation energies, in the order in which the donors would pin it, are 0.07 eV for Mg on Cu (+), 0.42 eV for Si on Mg (2+), 1.33 eV for Si on Cu (3+), 0.56 eV for interstitial Cu (+), 1.21 eV for Te on Mg (2+), 1.29 eV for interstitial Mg (2+), 1.46 eV for Si on Cu (2+, spin 1/2), 2.41 eV for Te on Cu (3+), 0.81 eV for Si on Mg (+, spin 1/2), 2.10 eV for the Te vacancy (2+), 2.22 eV for interstitial Si (2+), 1.13 eV for Te on Mg (+, spin 1/2), 1.45 eV for Te on Si (+, spin 1/2), 3.02 eV for Mg on Te (2+), 6.48 eV for the SiTe₄ vacancy (4+), 1.71 eV for Te on Cu (+), 2.17 eV for the Te vacancy (+, spin 1/2), 2.21 eV for interstitial Mg (+, spin 1/2), 2.40 eV for Cu on Te (+), 2.90 eV for interstitial Si (+, spin 1/2) and 3.54 eV for Mg on Te (+, spin 1/2). Where a defect costs more at a greater charge, by these energies it never takes that charge with the Fermi level in the gap. For the SiTe₄ vacancy (3+) there is only a rough estimate from PBEsol, by which it would pin the Fermi level later. Mg on Cu (+) has 4 Te at 2.74 Å, where Cu had 4 Te at 2.56 Å.", "n-type limit: 0.97 eV, counted from the conduction-band bottom into the gap. With the Fermi level there, Cu on Mg (−) costs nothing. This is in the same growth. The limit depends on how stable solid Cu₄Si, solid Si₂Te₃ and solid Cu₃SiTe₄ really are, for which only a predicted structure was used.", "In that growth, with the Fermi level at the conduction-band bottom, the formation energies, in the order in which the acceptors would pin it, are −0.97 eV for Cu on Mg (−), −0.90 eV for the Cu vacancy (−), −1.28 eV for the Mg vacancy (2−), −0.63 eV for Mg on Si (2−), −0.42 eV for Cu on Si (2−, spin 1/2), −0.39 eV for Cu on Si (3−), 0.39 eV for the Si vacancy (3−, spin 1/2), 0.72 eV for the Si vacancy (4−), 0.49 eV for Mg on Si (−, spin 1/2), 1.18 eV for Si on Te (2−), 3.19 eV for Cu on Te (4−, spin 1/2), 2.47 eV for Cu on Te (3−), 2.98 eV for interstitial Te (3−, spin 1/2), 2.44 eV for Cu on Te (2−, spin 1/2), 2.70 eV for interstitial Te (2−, spin 1), 5.55 eV for Mg on Te (4−), 1.43 eV for Si on Te (−, spin 1/2), 2.92 eV for the Te vacancy (2−), 4.49 eV for Mg on Te (3−, spin 1/2), 3.86 eV for Mg on Te (2−), 2.39 eV for Cu on Te (−), 2.42 eV for interstitial Te (−, spin 1/2), 2.55 eV for the Te vacancy (−, spin 1/2) and 4.05 eV for Mg on Te (−, spin 1/2). Where a defect costs more at a greater charge, by these energies it never takes that charge with the Fermi level in the gap. For a lower form of interstitial Te (2−, spin 1) and a lower form of Mg on Te (4−) there is only a rough estimate from PBEsol, by which each would pin the Fermi level later. Cu on Mg (−) has 4 Te at 2.61 Å, where Mg had 4 Te at 2.80 Å.", "Interstitial Si (4+), interstitial Si (3+), Te on Cu (2+), Te on Mg (4+), Te on Mg (3+), Te on Si (2+), Cu on Te (3+), Cu on Te (2+), Mg on Te (4+) and Mg on Te (3+) are left out, since each doesn't hold that charge here, and takes electrons from the valence band or from distant atoms. Whether a defect holds a charge was tested only in PBEsol or r²SCAN, so a state that is left out might be held with the Fermi level between r²SCAN's band edge and HSE06's. The p-type limit lies beyond r²SCAN's own band edge, so such a state could pin the Fermi level sooner. A hole or an electron in a wide orbital that is made of a band's own states is taken to move with that band's edge from r²SCAN to HSE06. The formation energies above include that change, which is 0.17 eV for the Te vacancy (2−), 0.09 eV for the Te vacancy (−, spin 1/2), 0.09 eV for Cu on Te (4−, spin 1/2), 0.17 eV for Mg on Te (4−), 0.09 eV for Mg on Te (3−, spin 1/2) and 0.45 eV for Mg on Si (−, spin 1/2)."]}, "run_times": {"this_property": ["Our DFT code, r²SCAN single point, 2 runs (8 atoms): 13 s (75 k-points) and 15 s (200 k-points) on 4 vCPUs (Intel Xeon).", "Our DFT code, r²SCAN single point with band energies, 3 runs (8 atoms): from 6 s (75 k-points, bands at 14 k-points) to 10 s (75 k-points, bands at 49 k-points) on 4 vCPUs, summing to 24 s.", "Our DFT code, HSE06 single point with band energies (8 atoms, 75 k-points, bands at 4 k-points): 74 s on 16 vCPUs (AMD EPYC).", "Our DFT code, r²SCAN DFPT Γ-point phonons, permittivity and Born charges with their ground state (8 atoms, 5×5×5 k-mesh, further k-points of its own for the field's response): 60 s on 16 vCPUs (AMD EPYC).", "pydefect, finite-size charge corrections, 117 runs: 1 to 3 s each on 4 vCPUs, summing to 3.9 min.", "Its runs, timed or not, include those on the perfect crystal, and any on an element, but not those behind its hull of competing phases."]}}